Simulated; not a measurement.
{"formula": "C4H6BCrF5N2", "space_group": "C2/c", "property": "electric field gradients and quadrupole couplings", "method": {"name": "r²SCAN+rVV10", "program": "dft", "known_error": "In our tests on 74 crystals, none a known magnet or with a U, 83 quadrupole couplings lay typically 10% from the measured ones, but small ones can be far off, and in four salts with nearly degenerate d orbitals Fe's Mössbauer splittings were mostly 1.6 to 3 times too large."}, "notes": ["The gradients are for atoms at rest. Vzz is the tensor's principal value of largest size. A coupling is the size of eQVzz/h, for the isotope's tabulated quadrupole moment Q (Stone, IAEA, INDC(NDS)-0833, 2021). A site's number counts its element's sites in the structure's order.", "The gradients are those of the magnetic state, whose order, uneven filling of the orbitals or slight distortion can give a site a gradient or an asymmetry that the structure's symmetry forbids. Where it makes a site's atoms differ, the largest is given. An NQR line leaves out the hyperfine field of that order, which would split it.", "Our tests had no ²H, and no ¹⁴N in a molecule. Where water or a CH₃, NH₃ or NH₄ group turns, a measured coupling is an average, and can be far smaller.", "The remaining notes are on the crystal's structure and ground state.", "Without a U, the gap in r²SCAN+rVV10 of a compound with moments on an open d shell can be several times too narrow.", "r²SCAN+rVV10 can choose the wrong magnetic order, or give one to a crystal that really has none."], "caution": "Some of these results are doubtful; see the notes after them.", "values": {"sites": {"Cr": {"Vzz_1e21_V_per_m2": 2.94, "asymmetry": 0.66, "isotope": "53Cr", "quadrupole_coupling_size_MHz": 10.7, "highest_NQR_line_MHz": 5.72}, "B": {"Vzz_1e21_V_per_m2": -0.29, "asymmetry": 0.9, "Vzz_axis": "at 34° to its shortest bond (to F)", "isotope": "11B", "quadrupole_coupling_size_MHz": 0.289, "highest_NQR_line_MHz": 0.163}, "C1": {"Vzz_1e21_V_per_m2": 2.34, "asymmetry": 0.09}, "C2": {"Vzz_1e21_V_per_m2": -4.47, "asymmetry": 0.04}, "N": {"Vzz_1e21_V_per_m2": -5.01, "asymmetry": 0.08, "isotope": "14N", "quadrupole_coupling_size_MHz": 2.47, "highest_NQR_line_MHz": 1.9}, "H1": {"Vzz_1e21_V_per_m2": 2.75, "asymmetry": 0.03, "isotope": "2H", "quadrupole_coupling_size_MHz": 0.19, "highest_NQR_line_MHz": 0.144}, "H2": {"Vzz_1e21_V_per_m2": 2.77, "asymmetry": 0.04, "isotope": "2H", "quadrupole_coupling_size_MHz": 0.191, "highest_NQR_line_MHz": 0.146}, "H3": {"Vzz_1e21_V_per_m2": 2.75, "asymmetry": 0.04, "isotope": "2H", "quadrupole_coupling_size_MHz": 0.19, "highest_NQR_line_MHz": 0.145}, "F1": {"Vzz_1e21_V_per_m2": 8.8, "asymmetry": 0.54}, "F2": {"Vzz_1e21_V_per_m2": 14.3, "asymmetry": 0.1}, "F3": {"Vzz_1e21_V_per_m2": 14.3, "asymmetry": 0.02}}}, "structure": {"cell": {"a": 11.542, "b": 9.941, "c": 7.103, "beta": 91.32}, "sites": [["Cr", "4a", 0, 0, 0], ["B", "4e", 0, 0.3082, 0.25], ["C", "8f", 0.1668, 0.3239, 0.7541], ["C", "8f", 0.2423, 0.1089, 0.1421], ["N", "8f", 0.1666, 0.0581, 0.061], ["H", "8f", 0.0928, 0.3092, 0.8444], ["H", "8f", 0.141, 0.3844, 0.6323], ["H", "8f", 0.1985, 0.2261, 0.7082], ["F", "4e", 0, 0.9201, 0.25], ["F", "8f", 0.0503, 0.2247, 0.3918], ["F", "8f", 0.0865, 0.3867, 0.1732]], "relaxed_in": "r²SCAN+rVV10", "starting_structure": "a calculated one from the Open Quantum Materials Database"}, "ground_state": {"method": "r²SCAN+rVV10", "program": "dft", "energy_above_hull_meV_per_atom": 231, "magnetic_order": "antiferromagnetic"}, "notes_on_the_results": {"notes": ["Where the asymmetry is near 1, Vzz's sign and axis say little."]}, "run_times": {"this_property": ["r²SCAN+rVV10 single point with electric field gradients, 3 runs (38 atoms, 96 k-points, spin-polarised): 80 s to 3.1 min each on 16 vCPUs (AMD EPYC), summing to 7.2 min.", "r²SCAN+rVV10 single point (38 atoms, 96 k-points, spin-polarised): 3.7 min on 16 vCPUs (AMD EPYC).", "Together these used 2.9 vCPU-hours."]}}